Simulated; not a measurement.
{"formula": "SiTe", "space_group": "Cmc2_1", "property": "refractive index and optical absorption", "method": {"name": "r²SCAN+rVV10 by independent particles, moved to HSE06's gap, without excitons, local fields, phonons or spin–orbit coupling", "program": "dft", "known_error": "In our tests on 54 crystals with direct gaps over 1.2 eV, it missed the refractive index measured below the gap by 3% on average, while Abbe numbers were about a quarter too high, and absorption near the edge was often only half the measured."}, "notes": ["Local fields would lower the index and the absorption most for light polarised perpendicular to its layers. In our tests on four layered semiconductors, that index less the one within the layers was 0.2 to 0.6 too high, so a large birefringence may be half the real one, and a small one many times too small or of the wrong sign. If p, d or f levels of Te form a band edge, spin–orbit coupling mixes them, which can brighten a weak or forbidden transition, though not one that parity forbids, and can shrink the spread between polarisations.", "Coordinates of k are in the reciprocal axes of the conventional cell.", "The remaining notes are on the crystal's structure and ground state.", "Without spin–orbit coupling, a narrow gap in r²SCAN+rVV10 of a compound of Sb, Te, Hg or Tl can be too wide as well as too narrow."], "values": {"refractive_index_at_long_wavelengths": 3.26, "electronic_permittivity": 10.7, "refractive_index_at_589_nm": 3.35, "refractive_index_at_589_nm_by_polarisation": {"along a": 3.73, "along b": 3.78, "along c": 2.52}, "birefringence_at_long_wavelengths": 0.202, "birefringence_at_589_nm": 1.261, "abbe_number": null, "onset_of_direct_absorption_at_1_per_μm_eV": 1.45, "onset_above_band_gap_eV": 0.45, "onset_of_direct_absorption_at_10_per_μm_eV": 1.76, "direct_absorption_at_589_nm_per_μm": 18, "efficiency_of_an_ideal_solar_cell_0.5_μm_thick_by_direct_absorption_percent": 23.0}, "structure": {"cell": {"a": 3.839, "b": 14.692, "c": 4.066}, "sites": [["Si", "4a", 0, 0.0414, 0], ["Te", "4a", 0, 0.3496, 0.3936]], "relaxed_in": "r²SCAN+rVV10", "starting_structure": "a calculated one from the Alexandria database"}, "ground_state": {"method": "r²SCAN+rVV10", "program": "dft", "energy_above_hull_meV_per_atom": null, "magnetic_order": "none"}, "notes_on_the_results": {"notes": ["Every transition is moved up by 0.35 eV, which makes the least direct gap 1.08 eV, as in HSE06. The band gap in HSE06 is 0.99 eV, and without phonons nothing is absorbed between the two.", "The transition across r²SCAN+rVV10's least direct gap, at the zone-boundary point k = (0.5, 0.5, 0), is weak: its Kane energy 2|p|²/m is 0.31 eV, as a mean over polarisations (0.00 along a, 0.00 along b and 0.94 along c). The first transition at that point whose mean Kane energy is 1 eV or more lies 2.47 eV higher.", "Direct absorption that is under 1 per μm, but can still matter in a thick piece, begins at the least direct gap of 1.08 eV.", "Some polarisation reaches 1 per μm at 1.09 eV, and at 1.53 eV all of them do, a spread of 0.43 eV. By axis, it is first reached at 1.53 eV along a, 1.49 eV along b and 1.09 eV along c.", "Up to 8 eV, the mean ε₂, smoothed, has peaks of 7.7 at 1.9 eV and 17 at 5.1 eV.", "Light of 589 nm lies above the direct gap, so the index there is the real part of a complex one, which we haven't tested and which can change fast with the wavelength. The mean index doesn't rise from 656 nm to 486, where it is 3.79 and 3.39, so it has no Abbe number.", "The mean indices, the absorption, its onsets and the efficiency are from n and k averaged over the three principal polarisations, whose permittivities are the eigenvalues of the complex tensor. The electronic permittivity is the mean of those eigenvalues in the static limit, and so needn't be the mean index squared. At 589 nm the three polarisations have indices of 2.52, 3.73 and 3.78, and coefficients 4πk/λ of 43, 3.6 and 7.3 per μm. Where the polarisations differ much, a real film or powder can be far from their mean, depending on its grains' size and orientation.", "Sunlight (AM1.5G) offers 48.6 mA/cm² above the band gap of 0.99 eV, of which a film 500 nm thick on a mirror, with no reflection at its front, absorbs 35.9. With only the radiative loss of a perfect absorber with that gap, a film's efficiency would be 23.0%.", "Spin–orbit coupling, which is left out, narrows the band gap by 0.07 eV, but hardly changes the least direct one.", "The onsets share the error of HSE06's gap. In our tests on 27 semiconductors to which it gave under 1 eV, HSE06 missed the measured gap by 0.2 eV on average."]}, "run_times": {"this_property": ["HSE06 single point with band energies (4 atoms, 189 k-points, bands at 7 k-points): 59 s on 16 vCPUs (AMD EPYC).", "r²SCAN+rVV10 single point with independent-particle optics, 2 runs (4 atoms, 280 k-points): 8 s (1 k-point for the optics, 8 empty bands) and 3.4 min (22 empty bands) on 4 vCPUs (AMD EPYC).", "Together these used 30 vCPU-minutes."]}}